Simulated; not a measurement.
{"formula": "Ca2MnPd3As4", "space_group": "P-4m2", "property": "magnetic ground state among collinear orders", "method": {"name": "r²SCAN", "program": "dft", "known_error": "On metals of V to Ni other than oxides and halides in our tests, it told rightly whether a magnet has a net moment or is an antiferromagnet in 82 of 96, made strong magnets' net moments 14% too large on average, and gave moments to 13 of 22 that have no magnetic order. Its competing phases and elements may have used any of our builds. Put on one zero, their energies agreed within 0.13 meV per atom in nine of ten, but about one magnetic run in fifty ended in another state."}, "notes": ["The moments are spins alone, and a site's is that within a sphere whose radius is about 0.4 of its atom's shortest bond.", "A label such as Pd2 counts that element's sites, in the structure's order.", "Plain r²SCAN's moments in the antiferromagnetic metals that we tested were about right where the measured ones are large, but 1 to 2 μB too high where those are about 2 μB or less. Plain r²SCAN also gives moments, small or large, to many metals that have no magnetic order."], "caution": "Some of these results are doubtful; see the notes after them.", "values": {"magnetic_order": "antiferromagnetic", "kind_of_order_is_decided_in_this_method": true, "net_moment_μB_per_formula_unit": 0.0, "site_moments_μB": {"Mn": [3.92, -3.92], "Pd2": [0.05, -0.05, 0.0], "As3": [0.07, -0.07, 0.0]}, "list_of_orders": [{"order": "parallel spins", "energy_meV_per_magnetic_atom": 0}, {"order": "the ground state's order (spins opposed in half of the Mn–Mn pairs at 4.23 Å, all at 5.98 Å and all at 10.71 Å)", "energy_meV_per_magnetic_atom": 2.1}, {"order": "spins opposed in half of the Mn–Mn pairs at 4.23 Å, all at 5.98 Å and none at 10.71 Å", "energy_meV_per_magnetic_atom": 12.5}, {"order": "spins opposed in none of the Mn–Mn pairs at 4.23 Å, none at 5.98 Å and all at 10.71 Å", "energy_meV_per_magnetic_atom": 13.2}, {"order": "spins opposed in all of the Mn–Mn pairs at 4.23 Å, none at 5.98 Å and none at 10.71 Å", "energy_meV_per_magnetic_atom": 79}]}, "structure": {"cell": {"a": 4.202, "c": 10.833}, "sites": [["Ca", "2g", 0, 0.5, 0.2513], ["Mn", "1a", 0, 0, 0], ["Pd", "1b", 0.5, 0.5, 0], ["Pd", "2g", 0, 0.5, 0.6331], ["As", "1c", 0.5, 0.5, 0.5], ["As", "1d", 0, 0, 0.5], ["As", "2g", 0, 0.5, 0.8613]], "relaxed_in": "r²SCAN", "starting_structure": "a calculated one from the Alexandria database"}, "ground_state": {"method": "r²SCAN", "program": "dft", "energy_above_hull_meV_per_atom": 51}, "notes_on_the_results": {"notes": ["By their coarse meshes of k-points, the list's energies can be several meV off.", "Spins are opposed in half of the Mn–Mn pairs at 4.20 Å and in all at 5.94 Å. The spins form alternating (101) layers, 3.9 Å apart.", "This is the lowest state found from seven collinear starts. The list's distances and energies, per Mn, are from rougher runs with fewer k-points, on the structure relaxed from parallel spins. With the two compared states relaxed and with the full k-points, this state lies 7.4 meV per Mn below parallel spins. The list leaves out further states, from +17.4 up.", "By our own fit to the orders' energies, the couplings compete. So a non-collinear order, which this search leaves out, may be lower.", "In its magnetic order, a distortion strains the crystal by up to 0.6% and shifts atoms by up to 0.03 Å, which is averaged out in the structure that is given."]}}